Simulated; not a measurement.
{"formula": "Sc4MgO", "space_group": "C2/c", "property": "vacancy", "of": {"defect": "Sc vacancy", "site": ["Sc", "8f", 0.1066, 0.0739, 0.9415], "charge": 0}, "method": {"name": "r²SCAN supercell, relaxed in a fixed cell", "program": "dft", "known_error": "In 25 pure metals the vacancy's energy was 0.3 eV from the measured one on average and up to 1.1 eV off; no alloy or metallic compound was checked, and of magnetic compounds only two oxides, whose O vacancies were 0.3 and 0.9 eV too high."}, "notes": ["It is in a ferromagnetic supercell of 72 atoms that repeats every 11.7 Å.", "An element's sites are numbered in the order in which the structure lists them."], "caution": "Some of these results are doubtful; see the notes after them.", "structure": {"cell": {"a": 14.339, "b": 5.546, "c": 6.218, "beta": 104.82}, "sites": [["Sc", "8f", 0.1066, 0.0739, 0.9415], ["Sc", "8f", 0.2039, 0.4322, 0.6688], ["Mg", "4e", 0, 0.4179, 0.25], ["O", "4c", 0.25, 0.25, 0]], "relaxed_in": "r²SCAN", "starting_structure": "a calculated one from the Alexandria database"}, "values": {"formation_energy_with_its_atom_put_in_its_element_eV": 1.69, "the_same_with_no_atom_moved_eV": 1.94, "element_as": "hcp Sc (space group P6_3/mmc, ferromagnetic in r²SCAN, unlike the real metal; the moments lower that metal by about 40 meV per Sc atom)", "change_of_net_moment_muB": -3.4}, "ground_state": {"method": "r²SCAN", "program": "dft", "energy_above_hull_meV_per_atom": 67, "magnetic_order": "ferromagnetic", "kind_of_order_is_decided_in_this_method": false}, "notes_on_the_results": {"notes": ["Of the sites that DFT relaxed, the cheapest is Sc1.", "Relaxing moves the nearest atom, O, by 0.16 Å outwards.", "A learned potential (PET-OMat) gave DFT its first guesses, and found no other low minimum by pushing the atoms around this vacancy. Also relaxed: Sc2, 0.21 eV higher (its largest move is O's 0.20 Å). That comparison is only on the relaxation's coarser k-points.", "The crystal lies above a mixture that has elemental Sc, so Sc's chemical potential in it may be above the element's, which would raise the energy by as much.", "The remaining notes are on the crystal's structure and ground state.", "The magnetic order is undecided, since the lowest states are too close to rank with confidence. DFT often gives a metal weak moments that the real one lacks, so this one's may not be real."]}, "run_times": {"this_property": ["The learned potential PET-OMat, relaxations of a supercell with a vacancy (71 atoms, 2 defect positions): 35 s on 16 vCPUs (AMD EPYC).", "r²SCAN relaxation in a fixed cell, 3 runs (12 k-points, spin-polarised): from 5.4 min (71 atoms, 5 steps) to 7.7 min (72 atoms, 7 steps) on 16 vCPUs (AMD EPYC), summing to 19 min.", "r²SCAN single point, 3 runs (spin-polarised): from 3.2 min (12 atoms, 600 k-points) to 6.7 min (71 atoms, 12 k-points) on 16 vCPUs (AMD EPYC), summing to 14 min.", "r²SCAN single point (12 atoms, 72 k-points, spin-polarised): 36 s on 4 vCPUs (AMD EPYC).", "r²SCAN single point (71 atoms, 100 k-points, spin-polarised): 17 min on 32 vCPUs (AMD EPYC).", "Together these used 18 vCPU-hours.", "Its runs, timed or not, include those on the perfect crystal, but not any shared ones behind its element's energy."]}}